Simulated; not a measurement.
{"formula": "Li3TlTiS4", "space_group": "P-43m", "property": "point defect", "of": {"defect": "Ti vacancy"}, "method": {"name": "HSE06 supercell at one k-point, with the atoms held where r²SCAN+rVV10 left them after a search in PBEsol, and corrected for its size", "program": "VASP 6.6.1, with our DFT code for the band gap and the permittivities, and pydefect 0.10.1 for the correction"}, "notes": ["Charges from +2 to −4 were calculated, in a supercell of 54 atoms whose images lie 10.5 Å apart. There, at one mean-value k-point, away from Γ, VASP relaxed 43 defect structures with PBEsol, and then, with r²SCAN+rVV10, the best at each charge that the defect held. A relaxation stops, often at its first step in the second functional, once it is predicted to gain under 4 meV more in the first or 8 meV in the second, and that gain is counted. One that runs out of steps may have up to 50 meV left. The size correction (after Kumagai and Oba) uses a static permittivity of 7.6.", "In such a compound of Tl, HSE06's gap may be too wide as well as too narrow, and the levels' depths err with it.", "The remaining notes are on the crystal's structure and ground state.", "The gap in r²SCAN+rVV10 is typically 20 to 30% too narrow, by our tests."], "caution": "Some of these results are doubtful; see the notes after them.", "values": {"host_band_gap_eV": 3.6, "stable_charges": [2, 0, -2, -4], "further_charges_may_be_stable": true, "transition_levels": [{"charges": "+2/0", "above_valence_band_eV": 1.61, "below_conduction_band_eV": 2.0}, {"charges": "0/-2", "above_valence_band_eV": 2.58, "below_conduction_band_eV": 1.02}, {"charges": "-2/-4", "above_valence_band_eV": 3.5, "below_conduction_band_eV": 0.1}]}, "structure": {"cell": {"a": 6.075}, "sites": [["Li", "3c", 0, 0.5, 0.5], ["Tl", "1a", 0, 0, 0], ["Ti", "1b", 0.5, 0.5, 0.5], ["S", "4e", 0.2869, 0.2869, 0.2869]], "relaxed_in": "r²SCAN+rVV10", "starting_structure": "a calculated one, made by putting other elements into a structure from the Materials Project or the Crystallography Open Database and relaxing it with the learned potential PET-OMat"}, "ground_state": {"method": "r²SCAN+rVV10", "program": "our DFT code", "energy_above_hull_meV_per_atom": 75, "magnetic_order": "none"}, "notes_on_the_results": {"notes": ["VASP then ran HSE06 on eight of the defect's structures and on the perfect cell, with the atoms held. Those are the states that were stable in r²SCAN or might become so, and the hybrid hasn't tested any other charge. The valence-band top is the perfect cell's highest level, moved by r²SCAN's step from its k-point to the true top, and the gap of 3.6 eV is HSE06's by our DFT code. These values leave out spin–orbit coupling.", "A hybrid can put a charge's structures and spins in another order than r²SCAN+rVV10 does, and tends to favour bonds between anions. So any other one that r²SCAN+rVV10 had relaxed was to be repeated too, if by r²SCAN+rVV10's differences of energy it would come within 0.2 eV of being stable in HSE06, or within 0.8 eV where it has more such bonds than r²SCAN+rVV10's choice. That added two runs, at a charge of +1 and 0. For the charge of 0, another structure lies 0.04 eV below the first one that HSE06 ran, and takes its place. r²SCAN+rVV10 had put it about as low as its own choice.", "As the Fermi level rises through the gap, the defect's charge goes from +2 to 0, then −2, then −4. (+2/0) lies 1.61 eV above the valence-band top and 2.00 eV below the conduction-band bottom. It takes more than one electron at once, but there the charge +1 lies 0.05 eV higher, so near that a negative U isn't shown. (0/−2) lies 2.58 eV above the valence-band top and 1.02 eV below the conduction-band bottom. It takes more than one electron at once (negative U), and there the charge −1 lies 0.34 eV higher. (−2/−4) lies 3.50 eV above the valence-band top and 0.10 eV below the conduction-band bottom. It takes more than one electron at once (negative U), and there the charge −3 lies 0.21 eV higher.", "Counting from the valence-band top, the study from r²SCAN+rVV10's energies, in the same gap, has (+2/+1) at 1.46 eV; (+1/0) at 1.54 eV; (0/−2) at 2.41 eV; (−2/−4) at 3.35 eV.", "At a charge of −4, its 4 nearest S (at first 2.24 Å away) move about 0.25 Å outwards. At a charge of −2, its 4 nearest S (at first 2.24 Å away) move by up to 0.5 Å outwards and 0.6 Å inwards, and two S have formed a bond of 2.14 Å. At a charge of 0, one S atom nearby moves 1.6 Å towards the site, and then has 2 S at 2.08 Å, while one other S atom moves 0.8 Å away from the site. At a charge of +2, one S atom nearby moves 2.0 Å, into the empty site, and then has 3 S at 2.07 Å.", "At a charge of −2 or above, the vacancy's holes can bond the anions around it in many ways. So further starting structures brought those anions together, or moved one towards the empty site. The most promising new structures, if any, were also relaxed in r²SCAN+rVV10, and count where it finds them clearly lower. A still lower one isn't ruled out. That near the conduction-band bottom, and at so high a charge, (−2/−4) may not lie in the gap at all, given the error of the correction for the cell's size.", "At a charge of +2 it has in effect become S on Ti's site beside a vacancy of S. No barrier to that change was calculated, so a plain vacancy may persist, with other levels. Only the nearest neighbours are listed, so longer bonds may be left out."], "on_the_method": {"known_error": "This sort of defect wasn't checked systematically, but donors' levels deeper than 0.1 eV were 0.3 eV from measured ones on average, and anion vacancies' 0.5 eV."}}, "run_times": {"this_property": ["Our DFT code, r²SCAN single point, 2 runs (9 atoms): 7 s (256 k-points) and 8 s (54 k-points) on 4 vCPUs (AMD EPYC).", "Our DFT code, r²SCAN single point with band energies, 3 runs (9 atoms): from 8 s (54 k-points, bands at 19 k-points) to 8 s (5×5×5 k-mesh, bands at 4 k-points) on 4 vCPUs, summing to 24 s.", "Our DFT code, HSE06 single point with band energies, 2 runs (9 atoms, 54 k-points): 23 s (bands at 2 k-points) and 30 s (bands at 1 k-point) on 16 vCPUs (Intel Xeon).", "Our DFT code, r²SCAN DFPT Γ-point phonons, permittivity and Born charges with their ground state (9 atoms, 5×5×5 k-mesh, further k-points of its own for the field's response): 20 s on 16 vCPUs (Intel Xeon).", "pydefect, finite-size charge corrections, 55 runs: 1 to 3 s each on 4 vCPUs, summing to 1.9 min.", "Its runs, timed or not, include those on the perfect crystal, and the semilocal search for the defect's structures."]}}